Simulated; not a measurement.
{"step": "NiCp(NO)* → Ni(NO)* + (Cp)*", "covered_by": "Si*, 18 in the cell, or 15.6 a nm²", "abbreviations": {"Cp": "cyclopentadienyl, C5H5"}, "face": "NiSi₂(111)", "about": "Part of a network of reactions for the thermal atomic layer deposition of NiSi2 on itself. The slab was cut from the crystal at rev-vdW-DF2's lattice (a = 5.437 Å), and is 10.9 Å thick, with its lowest 50% of atoms held and Si outermost. In rev-vdW-DF2 it had the lowest surface energy of 18 endings of 9 low-index faces that aren't polar, each in its smallest cell, at chemical potentials midway between those of the film's equilibria with its two neighbouring solids. In rev-vdW-DF2's tests of this slab with Cl, CO and an adatom, a finer k-mesh than the energies' moved an energy of adsorption by up to 0.02 eV (2.5%), a wider cell (where the site was the same) by 0.009 eV (1.1%), and more held layers by 0.01 eV (1.2%), where the percentages are of those energies' mean size.", "method": "Plane-wave PAW DFT in our DFT code. rev-vdW-DF2 made the structures and vibrations, from starts that learned potentials proposed, and r²SCAN+rVV10, optB88-vdW and RPBE are single points on those structures. optB88-vdW is close kin to rev-vdW-DF2, so their agreement shows little. RPBE has no dispersion, so it binds large fragments too weakly, to the slab and to each other. A star marks what is adsorbed. Energies are electronic, with no zero-point energy unless they say so. PET-MAD ran with D3 dispersion. The slab is Ni36Si72, with its lowest 54 atoms held, in a cell of 1.15 nm² by 32.5 Å, with a dipole correction. Its k-mesh is 2×2 shifted for structures and 3×3 shifted for energies, which are extrapolated from a Gaussian smearing of 0.2 eV. Each energy had a search for lower electronic states. rev-vdW-DF2's also tested for a magnet, and the other methods have spin only where it found one. In a bond or a structure the slab's atoms are marked (s) and the layer's (l), and z is from the slab's highest atom under the layer alone. Atoms count as bonded within 1.22 times the sum of their covalent radii plus 0.1 Å, and hollows of different stacking aren't told apart. Wavenumbers are with the slab held still, so by the reduced mass the stretch of a bond to one of its atoms is too low, by up to about half where that atom is much the lighter. The layer is held still too, so the stretch of a heavy atom's bond to one of its light atoms can be several times too low. The layer serves as the surface. Its atoms stay near their places in the lowest arrangement found in which all touch the slab, and none of the slab's moves by over about 1.8 Å. Each energy is taken against that layer alone. Whatever the equation names is added to the whole layer. Whether such a layer would form, or last at a process's temperature, isn't tested here. Each reactant and product is at its lowest found, in a cell of its own with the whole layer.", "the_layer_alone_in_rev-vdW-DF2": {"copies_by_their_bonds": {"Si to 1 Ni and 3 Si": 9, "Si to 1 Si": 9}, "contacts_of_bonding_length_between_copies": {"Si–Si": 27}}, "search": "The learned potential PET-MAD began 32 scans, and refined the lowest. DFT tried 2 of its lowest paths, and a lower one may exist. Moves between sites are taken to be faster than the step.", "known_errors": ["Against 15 barriers of small molecules on Ru, Rh, Ir and NiAl, derived from measurements (three are those of functionals that match molecular beams, one of them RPBE), the mean absolute error was 0.41 eV (46% of the mean size) in rev-vdW-DF2, 0.50 (55%) in r²SCAN+rVV10, 0.35 (39%) in optB88-vdW and 0.16 (18%) in RPBE. On average rev-vdW-DF2 put the 7 from the gas 0.56 eV (77%) too low, the 5 splittings on the surface 0.29 eV (31%) too low and the 3 recombinations 0.28 eV (22%) too high. In rev-vdW-DF2, 29 differences between them of over 0.2 eV (0.87 on average) were 58% off, and 86% had the right sign. So rev-vdW-DF2 missed our pass mark (0.2 eV and 25%, with differences under 50% off and 85% right in sign). RPBE met it. Trends between faces are barely tested. No measured case had a halogen, a precursor or a large ligand, or was on Mo or a silicide.", "In all 26 whole reactions that were checked against tabulated enthalpies (of metal halides, carbonyls and RuO₄), all four methods put the way from the gaseous precursor to the film too far uphill, by a mean 1.6 to 1.9 eV a molecule (47% to 57% of the mean size). Their spread doesn't show this error, and how it's shared among the steps is unknown.", "That check is of clean faces. Among spectators only two values were checked, water's binding among O on Ru and CO's barrier to burning among O on Rh (with 0.44 of a layer, against the measured 0.5), and the mean absolute error was 0.18 eV (20% of the mean size) in rev-vdW-DF2, 0.33 (37%) in r²SCAN+rVV10, 0.18 (21%) in optB88-vdW and 0.27 (30%) in RPBE. These are too few for a pass.", "A lower arrangement may exist. A fragment that is no step's reactant has seldom had such a start.", "It found one for 1 of the 2 that had none.", "In 14 random cases with no spin in the narrower cells, VASP's r²SCAN+rVV10 gave the saddles' heights over their two ends within 0.008 eV of this program's on average (1.0% of their mean size), and 0.04 eV at worst."], "outcome": "On the lowest proposed path DFT couldn't converge this step's saddle, so the barrier is only an estimate, which may be too high or too low. The top is no stationary point: DFT relaxed it with its reacting coordinates held where PET-MAD's path was highest, and with springs on any other bond within the adsorbate that was about to part. ", "top_above_the_reactants_eV": {"clean": {"rev-vdW-DF2": 0.23, "r²SCAN+rVV10": 0.38, "optB88-vdW": 0.29, "RPBE": 0.17}}, "top_above_the_free_molecule_eV": {"clean": {"rev-vdW-DF2": -1.31, "r²SCAN+rVV10": -1.46, "optB88-vdW": -1.43, "RPBE": -0.02}}, "in_rev-vdW-DF2": {"apart": {"NiCp(NO)*": "Ni to 1 Si; N to 1 Si; O to 1 Si", "(Cp)*": "C to 1 Si"}, "at_the_top": {"bonds_to_the_slab_Å": {"Ni1–Si(l)": [2.18, 2.22, 2.29, 2.35, 2.74], "C2–Si(l)": [2.0], "C4–Si(l)": [2.39], "N12–Si(l)": [1.78], "O13–Si(l)": [1.71]}, "own_bonds_Å": {"C2–C4": 1.47, "C4–C6": 1.39, "C6–C8": 1.43, "C2–C10": 1.45, "C8–C10": 1.39, "Ni1–N12": 1.94, "N12–O13": 1.48}, "bader_charge_e": -2.65, "bader_charges_e": {"Ni1": -0.28, "C2": -0.52, "C4": -0.14, "C6": -0.03, "C8": -0.02, "C10": -0.06, "N12": -0.9, "O13": -0.96}, "work_function_eV": {"the_layer_alone": 4.77, "with_it": 4.65}, "wavenumbers_cm-1": "40 49 71 85 124 137 154 218 247 284 290 409 477 541 561 584 688 729 745 803 811 817 866 905 967 985 1050 1063 1103 1229 1296 1367 1398 1478 3068 3113 3124 3131 3148"}}, "doubts": ["Some of these results are doubtful; see the notes after them."], "notes_on_the_results": {"doubts": ["NiCp(NO)* moves distant atoms of the slab or the layer by up to 0.76 Å, so its energy may include a change of the face itself.", "(Cp)* moves an atom of the slab or the layer by 1.37 Å, so it doesn't simply lie on the face as that was cut.", "The top moves distant atoms of the slab or the layer by up to 0.46 Å, so its energy may include a change of the face itself."]}, "run_times": ["a search for a fragment's layers with the learned potential PET-MAD (129 atoms): 3,088 s on 16 vCPUs (AMD EPYC).", "anneals by molecular dynamics, and relaxations with a learned potential, and not DFT (126 atoms): 99 s on one shared H100.", "relaxations with a learned potential, and not DFT (126 atoms): 1 s on one shared H100.", "rev-vdW-DF2 relaxation of a slab in our DFT code, 2 runs (126 atoms): 89 to 674 s each on 16 vCPUs (AMD EPYC, Intel Xeon).", "rev-vdW-DF2 single point on a slab in our DFT code, with a search for lower electronic states, 4 runs (126 to 139 atoms): 61 to 590 s each on 16 vCPUs (AMD EPYC, Intel Xeon).", "a search for a fragment's poses with the learned potential PET-MAD (139 atoms): 2,566 s on 16 vCPUs (AMD EPYC).", "a search for a step's saddles with the learned potential PET-MAD (139 atoms): 4,719 s on 16 vCPUs (AMD EPYC).", "rev-vdW-DF2 search for a saddle and its ends in our DFT code, with the learned potential PET-MAD choosing the steps (139 atoms): 4,503 s on 16 vCPUs (AMD EPYC).", "r²SCAN+rVV10 single point on a slab in our DFT code, with a search for lower electronic states, 2 runs (126 to 139 atoms): 257 to 768 s each on 16 vCPUs (AMD EPYC, Intel Xeon).", "optB88-vdW single point on a slab in our DFT code, with a search for lower electronic states, 2 runs (126 to 139 atoms): 60 to 178 s each on 16 vCPUs (AMD EPYC, Intel Xeon).", "RPBE single point on a slab in our DFT code, with a search for lower electronic states, 2 runs (126 to 139 atoms): 45 to 200 s each on 16 vCPUs (AMD EPYC, Intel Xeon).", "rev-vdW-DF2 force constants of an adsorbate by finite differences in our DFT code, 3 runs (139 atoms): 469 to 1,008 s each on 16 vCPUs (AMD EPYC, Intel Xeon)."]}